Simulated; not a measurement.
{"step": "IrCl3* + H* → IrCl2* + HCl*", "face": "IrSi(011)", "about": "Part of a network of reactions for the thermal atomic layer deposition of IrSi on itself. The slab was cut from the crystal at rev-vdW-DF2's lattice (a = 5.556, b = 3.295, c = 6.265 Å), and is 7.4 Å thick, with its lowest 50% of atoms held and Si outermost. In rev-vdW-DF2 it had the lowest surface energy, by only 1 to 3%, of 38 endings of 9 low-index faces that aren't polar, each in its smallest cell, at chemical potentials midway between those of the film's equilibria with its two neighbouring solids. In rev-vdW-DF2's tests of this slab with Cl, CO and an adatom, a finer k-mesh than the energies' moved an energy of adsorption by up to 0.03 eV (1.6%), and more held layers by 0.07 eV (4.1%), where the percentages are of those energies' mean size.", "method": "Plane-wave PAW DFT in our DFT code. rev-vdW-DF2 made the structures and vibrations, from starts that learned potentials proposed, and r²SCAN+rVV10, optB88-vdW and RPBE are single points on those structures. optB88-vdW is close kin to rev-vdW-DF2, so their agreement shows little, and RPBE has no dispersion, so it binds large fragments too weakly. A star marks what is adsorbed. Each fragment is alone in its cell on a clean face, where a film that grows is crowded and rough. Energies are electronic, with no zero-point energy unless they say so. The slab is Ir48Si48, with its lowest 48 atoms held, in a cell of 1.57 nm² by 25 Å, with a dipole correction. Its k-mesh is 2×2 shifted for structures and 2×2 shifted for energies, which are extrapolated from a Gaussian smearing of 0.2 eV. Each energy had a search for lower electronic states. rev-vdW-DF2's also tested for a magnet, and the other methods have spin only where it found one. Wavenumbers are with the slab held still, so by the reduced mass the stretch of a bond to one of its atoms is too low, by up to about half where that atom is much the lighter. Reactants and products are each at their lowest found, and apart, from runs that aren't among those timed here. For a metal complex that any cycle doses, a whole silane, H2, O2, O3 and N2O, that is only among the forms in which it lands from the gas. Atoms count as bonded within 1.22 times the sum of their covalent radii plus 0.1 Å, and hollows of different stacking aren't told apart.", "search": "The learned potential PET-MAD began 18 scans and 40 guesses with the bonds half made, and refined the lowest, which it also tried at 24 other places. Another learned potential climbed from 32 copies of the lowest tops. A second search began from a low pose of IrCl3* that DFT had relaxed. DFT tried 3 of the lowest paths, and a lower one may exist. Moves between sites and conformers are taken to be faster than the step. One calculator jumped between all these structures, which is the likely cause of any warning on its trajectory's energy.", "known_errors": ["Against 15 barriers of small molecules on Ru, Rh, Ir and NiAl, derived from measurements (three are those of functionals that match molecular beams, one of them RPBE), the mean absolute error was 0.41 eV (46% of the mean size) in rev-vdW-DF2, 0.50 (55%) in r²SCAN+rVV10, 0.35 (39%) in optB88-vdW and 0.16 (18%) in RPBE. On average rev-vdW-DF2 put the 7 from the gas 0.56 eV (77%) too low, the 5 splittings on the surface 0.29 eV (31%) too low and the 3 recombinations 0.28 eV (22%) too high. In rev-vdW-DF2, 29 differences between them of over 0.2 eV (0.87 on average) were 58% off, and 86% had the right sign. So rev-vdW-DF2 missed our pass mark (0.2 eV and 25%, with differences under 50% off and 85% right in sign). RPBE met it. Trends between faces are barely tested. No measured case had a halogen, a precursor or a large ligand, or was on Mo or a silicide.", "In all 26 whole reactions that were checked against tabulated enthalpies (of metal halides, carbonyls and RuO₄), all four methods put the way from the gaseous precursor to the film too far uphill, by a mean 1.6 to 1.9 eV a molecule (47% to 57% of the mean size). Their spread doesn't show this error, and how it's shared among the steps is unknown.", "A random 162 steps were searched again on PET-MAD alone, about three times as hard and from another seed. In rev-vdW-DF2 its top was over 0.1 eV lower (about 14% of a typical barrier) in 24, and that much higher in 11. Only 10 of the lower ones were converged saddles that lead to the products, and those were at most 0.5 eV lower.", "As a test of the program alone, VASP made r²SCAN+rVV10 single points on the same structures for 1099 steps of smaller fragments without spin. Its barriers differed from our DFT code's by a mean 0.004 eV (0.6% of their mean size), and by at most 0.03."], "outcome": "The top is a saddle that was converged on DFT's forces, with a negative curvature along its mode. DFT relaxations from its two sides gave the structures before and after it. Those could stop at 0.05 eV/Å, so either may be a shelf and no true minimum.", "top_above_the_reactants_eV": {"rev-vdW-DF2": 1.06, "r²SCAN+rVV10": 1.25, "optB88-vdW": 1.06, "RPBE": 0.89, "range": "0.36 eV, 34% of their mean size (0.19 eV without RPBE)"}, "reaction_energy_eV": {"rev-vdW-DF2": 0.42, "r²SCAN+rVV10": 0.62, "optB88-vdW": 0.45, "RPBE": 0.3, "range": "0.32 eV, 72% of their mean size (0.20 eV without RPBE)", "signs": "agree"}, "rates": {"about": "By transition-state theory, at kT/h over the highest in free energy of the top and the two sides, with no tunnelling, diffusion or count of equivalent paths. Where two fragments meet, a constant is per site, and is to be multiplied by both coverages. The adsorbate's atoms vibrate harmonically on a rigid slab, with imaginary modes and those under 50 cm⁻¹ raised to that, which understates the entropy of what is loosely bound.", "°C": [200, 300, 400], "forward": {"rev-vdW-DF2_zero_point_change_to_the_top_eV": -0.1, "rev-vdW-DF2_prefactor_over_the_top_at_300_°C_per_s": "2.1e+13", "log10_rate_constant_per_s": {"rev-vdW-DF2": [3.0, 4.9, 6.2], "r²SCAN+rVV10": [1.0, 3.2, 4.8], "optB88-vdW": [3.0, 4.9, 6.2], "RPBE": [4.8, 6.4, 7.4], "range": [3.8, 3.2, 2.6], "range_without_RPBE": [2.0, 1.7, 1.4]}}, "backward": {"rev-vdW-DF2_zero_point_change_to_the_top_eV": -0.07, "rev-vdW-DF2_prefactor_over_the_top_at_300_°C_per_s": "1.7e+12", "log10_rate_constant_per_s": {"rev-vdW-DF2": [6.2, 7.3, 8.0], "r²SCAN+rVV10": [6.3, 7.3, 8.1], "optB88-vdW": [6.5, 7.5, 8.2], "RPBE": [6.7, 7.6, 8.3], "range": [0.5, 0.3, 0.3], "range_without_RPBE": [0.3, 0.2, 0.2]}}}, "in_rev-vdW-DF2": {"apart": {"IrCl3*": "Ir to 2 Ir and 2 Si; Cl to 1 Si; Cl to 1 Ir", "H*": "H to 1 Ir", "IrCl2*": "Ir to 4 Ir and 2 Si; Cl to 1 Si (×2)", "HCl*": "no bond to the slab"}, "along_the_path": {"before": {"eV_against_the_top_on_the_structures_mesh": -1.05, "parting_Ir1–Cl4_Å": 2.75, "forming_Cl4–H5_Å": 2.85, "bonded": "Ir to 2 Ir and 2 Si; Cl to 1 Ir; Cl to 1 Si; H to 1 Ir"}, "top": {"eV_against_the_top_on_the_structures_mesh": 0.0, "parting_Ir1–Cl4_Å": 3.68, "forming_Cl4–H5_Å": 1.49, "bonded": "Ir to 2 Ir and 2 Si; Cl to 1 Ir; Cl to 1 Si; H to 1 Ir"}, "after": {"eV_against_the_top_on_the_structures_mesh": -0.24, "parting_Ir1–Cl4_Å": 5.36, "forming_Cl4–H5_Å": 1.33, "bonded": "Ir to 2 Ir and 2 Si; Cl to 1 Ir"}}, "at_the_top": {"bonds_to_the_slab_Å": {"Ir1–Si(s)": [2.27, 2.39], "Ir1–Ir(s)": [2.73, 3.0], "Cl2–Ir(s)": [2.69], "Cl4–Si(s)": [2.72], "H5–Ir(s)": [1.93]}, "own_bonds_Å": {"Ir1–Cl2": 2.32, "Ir1–Cl3": 2.28, "Cl4–H5": 1.49}, "bader_charge_e": -1.25, "bader_charges_e": {"Ir1": -0.3, "Cl2": -0.37, "Cl3": -0.41, "Cl4": -0.4, "H5": 0.23}, "work_function_eV": {"clean": 4.95, "with_it": 5.7}, "d_band_centre_of_the_bonded_atoms_when_clean_eV": -2.11, "largest_move_of_a_slab_atom_Å": 0.29, "wavenumbers_cm-1": "335i 37 47 52 74 78 114 119 132 151 277 307 348 509 918", "structure_Å": "Ir1 0.00 0.00 1.52; Cl2 1.82 -1.37 1.96; Cl3 -1.03 0.21 3.54; Cl4 -0.26 3.57 2.36; H5 0.01 4.30 1.08; Ir(s) 0.74 -0.13 -1.10; Ir(s) -1.86 0.88 -0.67; Si(s) 0.13 1.98 0.19; Si(s) -1.15 -1.33 0.08; Ir(s) 2.84 -2.01 -0.44; Ir(s) 0.39 4.31 -0.81"}}, "notes_on_the_results": {"doubts": ["IrCl3* is 0.27 eV higher in rev-vdW-DF2 in the lowest pose found with no bond past the usual limit."]}, "run_times": ["a search for a fragment's poses with the learned potential PET-MAD (100 atoms): 922 s on 16 vCPUs (AMD EPYC).", "a search for a step's saddles with the learned potential PET-MAD, 2 runs (101 atoms): 1,655 to 2,421 s each on 16 vCPUs (AMD EPYC).", "rev-vdW-DF2 search for a saddle and its ends in our DFT code, with the learned potential PET-MAD choosing the steps, 4 runs (101 atoms): 704 to 2,382 s each on 16 vCPUs (AMD EPYC, Intel Xeon).", "rev-vdW-DF2 relaxation of a slab in our DFT code (96 atoms): 55 s on 16 vCPUs (AMD EPYC).", "rev-vdW-DF2 single point on a slab in our DFT code, with a search for lower electronic states, 3 runs (96 to 101 atoms): 29 to 323 s each on 16 vCPUs (AMD EPYC).", "r²SCAN+rVV10 single point on a slab in our DFT code, with a search for lower electronic states, 2 runs (96 to 101 atoms): 116 to 226 s each on 16 vCPUs (AMD EPYC, Intel Xeon).", "optB88-vdW single point on a slab in our DFT code, with a search for lower electronic states, 2 runs (96 to 101 atoms): 31 to 55 s each on 16 vCPUs (AMD EPYC, Intel Xeon).", "RPBE single point on a slab in our DFT code, with a search for lower electronic states, 2 runs (96 to 101 atoms): 21 to 40 s each on 16 vCPUs (AMD EPYC).", "searches for saddles and their ends with a learned potential, and not DFT (101 atoms): 26 s on one shared H100.", "rev-vdW-DF2 force constants of an adsorbate by finite differences in our DFT code (101 atoms): 635 s on 16 vCPUs (AMD EPYC)."]}